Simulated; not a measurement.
{"formula": "Ac2MnSnO6", "space_group": "C2/m", "property": "electric field gradients and quadrupole couplings", "method": {"name": "r²SCAN+U (U = 1.7 eV on Mn)", "program": "dft", "known_error": "In our tests on 74 crystals, none a known magnet or with a U, 83 quadrupole couplings lay typically 10% from the measured ones, but small ones can be far off, and in four salts with nearly degenerate d orbitals Fe's Mössbauer splittings were mostly 1.6 to 3 times too large."}, "notes": ["The gradients are for atoms at rest. Vzz is the tensor's principal value of largest size. A coupling is the size of eQVzz/h, for the isotope's tabulated quadrupole moment Q (Stone, IAEA, INDC(NDS)-0833, 2021). A site's number counts its element's sites in the structure's order.", "Spin–orbit coupling is left out, which can move the gradients at and beside Sn. In our tests it moved some heavy elements' by next to nothing, and Bi's in Bi₂Se₃ by over half.", "We haven't compared a gradient at Ac with measurement, so the known error doesn't cover it.", "The gradients are those of the magnetic state, whose order, uneven filling of the orbitals or slight distortion can give a site a gradient or an asymmetry that the structure's symmetry forbids. Where it makes a site's atoms differ, the largest is given. An NQR line leaves out the hyperfine field of that order, which would split it.", "The remaining notes are on the crystal's structure and ground state.", "In our tests on oxides of divalent Mn or Ni, the gap in r²SCAN with a U was mostly too narrow, by up to 1.8 eV.", "r²SCAN+U can choose the wrong magnetic order, or give one to a crystal that really has none."], "caution": "Some of these results are doubtful; see the notes after them.", "values": {"sites": {"Mn": {"Vzz_1e21_V_per_m2": -1.32, "asymmetry": 0.41, "Vzz_axis": "at 42° to its shortest bond (to O)", "isotope": "55Mn", "quadrupole_coupling_size_MHz": 10.5, "highest_NQR_line_MHz": 3.05}, "Ac": {"Vzz_1e21_V_per_m2": -25.9, "asymmetry": 0.81}, "Sn": {"Vzz_1e21_V_per_m2": -1.45, "asymmetry": 0.43}, "O1": {"Vzz_1e21_V_per_m2": 5.26, "asymmetry": 0.44, "isotope": "17O", "quadrupole_coupling_size_MHz": 3.25, "highest_NQR_line_MHz": 0.942}, "O2": {"Vzz_1e21_V_per_m2": 4.75, "asymmetry": 0.06, "isotope": "17O", "quadrupole_coupling_size_MHz": 2.94, "highest_NQR_line_MHz": 0.881}}}, "structure": {"cell": {"a": 10.119, "b": 5.797, "c": 5.882, "beta": 125.28}, "sites": [["Mn", "2a", 0, 0, 0], ["Ac", "4i", 0.2497, 0, 0.7391], ["Sn", "2d", 0, 0.5, 0.5], ["O", "4i", 0.2579, 0, 0.169], ["O", "8j", 0.0508, 0.2534, 0.3083]], "relaxed_in": "r²SCAN+U (U = 1.7 eV on Mn)", "starting_structure": "a calculated one from the Alexandria database"}, "ground_state": {"method": "r²SCAN+U", "program": "dft", "energy_above_hull_meV_per_atom": 0, "magnetic_order": "antiferromagnetic"}, "notes_on_the_results": {"notes": ["By Löwdin's projections, Mn's d orbitals hold 5.23 electrons, and dxy + dx²−y² − (dxz + dyz)/2 − dz² is −0.01, with z along the axis of Vzz. These counts move charge from anions to cations, so they compare only between sites with like neighbours, and to about 0.03 electron. A positive imbalance makes Vzz more positive, but uneven p orbitals, which aren't counted, often outweigh it.", "Where the asymmetry is near 1, Vzz's sign and axis say little."]}, "run_times": {"this_property": ["r²SCAN+U single point with electric field gradients (20 atoms, 150 k-points, spin-polarised): 34 s on 16 vCPUs (AMD EPYC).", "r²SCAN+U single point (20 atoms, 150 k-points, spin-polarised): 28 s on 16 vCPUs (AMD EPYC).", "Together these used 17 vCPU-minutes."]}}